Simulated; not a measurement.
{"formula": "LiY2Ti2O5S2", "space_group": "Immm", "property": "magnetic ground state among collinear orders", "method": {"name": "r²SCAN", "program": "dft", "known_error": "On oxides and halides that come out as metals without a U in our tests, it told rightly whether a magnet has a net moment or is an antiferromagnet in 25 of 44, and gave moments to 32 of 38 that have no magnetic order. Its competing phases and elements may have used one too. Put on one zero, their energies agreed within 0.13 meV per atom in nine of ten, but about one magnetic run in fifty ended in another state."}, "notes": ["The moments are spins alone, and a site's is that within a sphere whose radius is about 0.4 of its atom's shortest bond.", "The polarisation is averaged over about 0.1 eV.", "Without a U, r²SCAN can turn an insulating oxide or halide with moments into a metal."], "caution": "Some of these results are doubtful; see the notes after them.", "structure": {"cell": {"a": 3.839, "b": 3.929, "c": 22.213}, "sites": [["Li", "2a", 0, 0, 0], ["Y", "4j", 0.5, 0, 0.1642], ["Ti", "4j", 0.5, 0, 0.415], ["O", "2d", 0.5, 0, 0.5], ["O", "4i", 0, 0, 0.0925], ["O", "4i", 0, 0, 0.3978], ["S", "4j", 0.5, 0, 0.2957]], "relaxed_in": "r²SCAN", "starting_structure": "a measured one from the Crystallography Open Database"}, "values": {"magnetic_order": "ferromagnetic", "kind_of_order_is_decided_in_this_method": false, "net_moment_μB_per_formula_unit": 0.79, "magnetisation_T": 0.055, "site_moments_μB": {"Ti": 0.27}, "spin_polarisation_at_fermi_level_percent": 36, "list_of_orders": [{"order": "spins opposed in none of the Ti–Ti pairs at 3.84 Å and all at 7.83 Å", "energy_meV_per_magnetic_atom": -0.2}, {"order": "spins opposed in all of the Ti–Ti pairs at 3.84 Å and half at 7.83 Å", "energy_meV_per_magnetic_atom": 0.0}, {"order": "parallel spins", "energy_meV_per_magnetic_atom": 0}, {"order": "no moments", "energy_meV_per_magnetic_atom": 9.6}]}, "ground_state": {"method": "r²SCAN", "program": "dft", "energy_above_hull_meV_per_atom": 46}, "notes_on_the_results": {"notes": ["By their coarse meshes of k-points, the list's energies can be several meV off.", "The magnetic order is undecided, since the lowest states are too close to rank with confidence. One of them has opposed spins and no net moment, and the values are for another. The pairs that O bridges at over 140° are Ti–O–Ti at 3.77 to 3.93 Å (157 to 180°). DFT often gives a metal weak moments that the real one lacks, so this one's may not be real.", "This is the lowest state found from 11 collinear starts. The list's distances and energies, per Ti, are from rougher runs with fewer k-points, on the structure relaxed from parallel spins. The differences below zero are too small for those runs to tell, and weren't followed up.", "The ground state's Fermi level lies about 0.8 eV above a gap of about 1.4 eV, with 1 electron between them for every 12 atoms. It isn't a half-metal: the minority spin has a gap of 1.91 eV, but the Fermi level lies 0.26 eV above it."]}}